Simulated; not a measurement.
{"material": "amorphous SiO₂/largely crystalline HfO₂ with an oxide layer of 75% V and 25% Sn", "family": "dipole layers between amorphous silica and largely crystalline hafnia", "design": {"dopant": "Sn", "codopant": "V", "share": 75}, "added_cations_1e14_per_cm2": {"Sn": 1.81, "V": 5.44}, "method": "Learned potentials made this structure. NEP89 quenched the two films, and PET-MAD relaxed them, and then, with every mass set to 25 u, melted the middle of the stack at 5000 K, held it at 3200 K for 4.5 ps, cooled it to 1400 K in 9 ps and then to 100 K, and relaxed it. r²SCAN at 500 eV (PAW, Γ point, dipole correction) then relaxed it for up to 12 steps, towards 0.12 eV/Å. Atoms tagged 0 stayed where the potentials put them, and those tagged 2 moved as one body. The undoped stacks' and crystalline oxides' values were calculated beforehand in the DFT code, with the same PAW files. A threshold shift is the vacuum step of a blank, which is the same stack with a layer of HfO₂, less this stack's.", "check_against_measurements": "This method missed its check: for six elements, differences between mean shifts were 0.32 V off, where 0.25 was allowed and predicting no change gives 0.44. That supports a large change's direction, and not its size. The other quantities are unchecked. No measured shift was compared for Sn. No measured shift was compared for V.", "limits": "There is no silicon channel, gate metal or fixed charge, and the layer was put at the interface by hand. The potentials have no explicit long-range electrostatics. PET-MAD's energies favour large dipoles more than r²SCAN's do, so it probably exaggerates differences between layers. The slab's free faces can set its gap. The melt's height is fixed by an assumed volume for each oxide, which the added thickness mostly repeats.", "note": "This is one small glass. Its step scatters from glass to glass by 0.6 to 1.2 V, depending on the layer, so only the mean of many is a prediction. A state's shares are as the DFT code divides it among the atoms, and another division would give other shares.", "zero_of_the_shifts": "The blank only adds HfO₂ to HfO₂, which should shift nothing, yet its vacuum step lies 0.26 ± 0.05 V from that of the stack with no layer, for an unknown cause. So the zero of these shifts is unsure by about that much, and those from the blank were mostly more negative than the measured ones. This layer's mean shift is negative from the blank and positive from the stack with no layer, so the calculation doesn't show which way it moves a threshold.", "threshold_shift_of_all_cells_V": {"mean": -0.144, "standard_error": 0.078, "cells": 119, "mean_from_the_stack_with_no_layer": 0.134}, "r2SCAN": {"vacuum_step_hafnia_less_silica_eV": -1.856, "slab_gap_eV": 1.636, "highest_filled_state_shares": {"Si": 0.0, "O": 0.95, "Hf": 0.05, "Sn": 0.0, "V": 0.0}, "lowest_empty_state_shares": {"Si": 0.0, "O": 0.29, "Hf": 0.01, "Sn": 0.06, "V": 0.64}, "threshold_shift_V": -0.076, "largest_force_left_eV_per_angstrom": 1.761, "dopants": {"Sn": {"effective_coordination_number": 4.4, "oxygen_bond_angstrom": 2.03, "share_of_its_oxygens_on_Si": 0.33, "share_of_its_oxygens_on_Hf": 0.44}, "V": {"effective_coordination_number": 3.92, "oxygen_bond_angstrom": 1.739, "share_of_its_oxygens_on_Si": 0.0, "share_of_its_oxygens_on_Hf": 0.7}}, "Si_O_Si_bridges": 45, "oxygens_on_one_Si": 6, "O_O_bonds": 0}, "structure_from_the_learned_potentials": {"cell_angstrom": [10.5, 10.5, 30.0], "elements": "Si O O O O Si Si O O O Si O Si O O Si Si O Si Si O O O O O O O Si O O Si O O O O O O O Si O Si Si O O Si O Si O O O O Si O O O O Si O O O Si O O Si O O Si O O Si Si Si O Hf Hf O O O O O O O O Hf O Hf O O O O O Hf O Hf O Hf O O O O O Hf Hf O O Hf Hf O O O O O Hf Hf O O O O Hf Hf O O O O Hf Hf O O O O Hf Hf O O Hf Hf O Hf Hf O O O Hf O O O O O Sn Sn O O O O V O V O O O O V O O O V O V V O O", "tags": "000001011011011100101010101100101100001101100101011011011110000110100100221222121111112221212121122121112212111222111122122112111222222112212211111111111111111111111111111", "positions_angstrom": [[2.89, 8.423, 5.916], [7.888, 6.806, 6.264], [8.286, 2.009, 7.242], [9.665, 8.575, 5.768], [4.387, 8.602, 5.34], [9.054, 2.783, 11.724], [6.776, 9.222, 8.797], [4.201, 3.539, 9.773], [1.803, 5.31, 16.801], [8.072, 8.752, 7.933], [1.392, 8.821, 11.384], [9.446, 6.159, 10.84], [1.938, 3.24, 6.983], [7.259, 0.09, 9.544], [6.408, 4.717, 13.022], [8.445, 5.239, 9.99], [1.843, 8.073, 8.457], [3.144, 2.26, 6.503], [9.317, 7.23, 12.034], [1.388, 6.0, 6.458], [5.905, 1.961, 10.706], [4.971, 0.527, 5.75], [2.434, 8.727, 12.635], [1.742, 9.541, 5.558], [8.678, 3.69, 10.401], [8.966, 5.626, 8.452], [6.918, 5.586, 10.513], [5.949, 5.734, 11.833], [0.643, 9.047, 7.916], [0.4, 2.81, 6.678], [0.649, 1.196, 10.219], [2.182, 4.626, 6.22], [6.031, 7.289, 12.371], [8.946, 3.567, 13.12], [7.006, 9.18, 5.505], [5.868, 2.868, 6.195], [1.496, 6.551, 7.989], [10.315, 5.756, 6.16], [2.361, 7.478, 13.75], [6.252, 8.242, 9.948], [8.16, 8.385, 6.339], [6.915, 0.735, 11.008], [8.138, 1.422, 11.766], [10.125, 0.452, 6.288], [8.85, 5.644, 6.829], [2.217, 1.682, 10.192], [0.329, 9.528, 6.378], [2.06, 8.163, 10.037], [4.987, 1.571, 8.254], [10.499, 2.173, 11.321], [2.257, 6.063, 12.94], [9.874, 1.693, 7.26], [0.744, 10.203, 10.836], [6.25, 10.027, 11.874], [2.157, 7.042, 5.48], [8.265, 8.409, 11.658], [6.662, 8.492, 11.523], [2.086, 4.323, 11.02], [0.219, 7.964, 12.044], [5.635, 9.435, 7.67], [4.702, 1.822, 6.662], [6.578, 3.609, 8.556], [3.113, 8.473, 7.533], [3.063, 4.902, 12.185], [6.976, 3.435, 18.954], [1.97, 3.516, 8.568], [2.631, 3.24, 9.974], [10.328, 1.296, 8.744], [8.047, 4.34, 6.364], [5.466, 2.68, 9.342], [7.188, 3.207, 7.086], [5.518, 9.542, 6.057], [3.532, 2.275, 22.832], [0.031, 0.805, 24.225], [8.934, 7.594, 19.196], [7.027, 2.274, 22.836], [5.276, 4.762, 24.602], [5.282, 7.203, 24.653], [5.308, 9.222, 21.036], [5.283, 10.012, 24.598], [9.336, 8.065, 17.094], [9.946, 9.494, 18.889], [3.89, 8.814, 18.936], [3.395, 10.012, 20.458], [1.833, 6.17, 20.765], [0.141, 5.184, 20.438], [0.028, 4.802, 22.645], [0.026, 7.526, 22.84], [0.036, 10.054, 22.641], [8.885, 0.746, 20.871], [1.784, 10.009, 24.596], [5.333, 7.616, 18.668], [3.529, 4.803, 22.646], [3.562, 5.211, 20.626], [0.029, 2.277, 22.839], [6.984, 4.852, 20.428], [4.406, 6.155, 17.603], [3.53, 7.524, 22.842], [8.777, 4.762, 24.6], [1.99, 0.156, 18.758], [7.034, 7.522, 22.834], [2.116, 2.311, 19.386], [0.47, 6.892, 16.608], [5.644, 10.221, 14.688], [1.784, 1.95, 24.648], [3.532, 0.804, 24.223], [8.106, 4.994, 14.35], [8.775, 7.206, 24.66], [4.141, 1.466, 19.446], [3.781, 7.536, 14.514], [9.51, 3.962, 18.458], [3.536, 10.048, 22.641], [7.03, 6.056, 24.229], [8.778, 3.392, 23.127], [2.333, 2.766, 17.172], [6.715, 6.038, 15.293], [7.109, 8.648, 19.0], [8.704, 3.592, 21.0], [7.028, 0.807, 24.228], [8.779, 8.642, 23.124], [5.248, 3.84, 21.05], [1.777, 4.758, 24.601], [8.783, 10.015, 24.593], [3.061, 4.217, 18.978], [8.627, 2.197, 19.474], [1.779, 8.64, 23.124], [8.817, 8.706, 21.01], [2.036, 1.041, 20.992], [5.791, 0.76, 17.275], [5.277, 1.955, 24.655], [5.278, 3.394, 23.127], [5.282, 8.64, 23.126], [1.773, 7.201, 24.654], [7.03, 10.052, 22.644], [0.025, 6.054, 24.23], [7.203, 9.958, 20.589], [1.667, 3.646, 20.931], [1.78, 3.392, 23.125], [3.526, 6.054, 24.232], [9.405, 5.504, 16.104], [8.777, 1.955, 24.654], [7.031, 4.8, 22.646], [0.279, 10.484, 20.528], [5.615, 8.298, 16.644], [8.789, 6.097, 20.647], [0.302, 10.389, 16.384], [4.395, 5.546, 11.492], [7.911, 9.867, 16.001], [4.901, 6.513, 15.711], [5.016, 3.134, 14.228], [0.169, 1.829, 19.423], [0.029, 6.397, 18.74], [1.808, 8.218, 17.321], [4.898, 3.2, 17.592], [9.33, 9.98, 17.161], [4.053, 4.566, 15.56], [6.173, 9.911, 16.132], [8.738, 0.934, 17.784], [6.756, 1.166, 19.698], [1.127, 7.456, 14.806], [1.74, 8.991, 21.003], [8.416, 4.742, 17.372], [5.31, 6.27, 20.239], [8.916, 6.498, 13.4], [3.14, 10.325, 16.24], [3.083, 4.265, 17.107], [7.678, 3.738, 16.276], [1.919, 9.897, 17.161], [5.522, 1.988, 18.485], [7.537, 5.991, 18.398], [3.484, 3.619, 13.05]]}, "structure_after_r2SCAN": {"cell_angstrom": [10.5, 10.5, 30.0], "elements": "Si O O O O Si Si O O O Si O Si O O Si Si O Si Si O O O O O O O Si O O Si O O O O O O O Si O Si Si O O Si O Si O O O O Si O O O O Si O O O Si O O Si O O Si O O Si Si Si O Hf Hf O O O O O O O O Hf O Hf O O O O O Hf O Hf O Hf O O O O O Hf Hf O O Hf Hf O O O O O Hf Hf O O O O Hf Hf O O O O Hf Hf O O O O Hf Hf O O Hf Hf O Hf Hf O O O Hf O O O O O Sn Sn O O O O V O V O O O O V O O O V O V V O O", "tags": "000001011011011100101010101100101100001101100101011011011110000110100100221222121111112221212121122121112212111222111122122112111222222112212211111111111111111111111111111", "positions_angstrom": [[2.89, 8.423, 5.916], [7.888, 6.806, 6.264], [8.286, 2.009, 7.242], [9.665, 8.575, 5.768], [4.387, 8.602, 5.34], [9.158, 2.818, 11.714], [6.776, 9.222, 8.797], [4.243, 3.59, 9.727], [2.382, 6.43, 16.699], [8.072, 8.752, 7.933], [1.576, 8.964, 11.238], [9.74, 6.216, 10.736], [1.938, 3.24, 6.983], [7.259, 0.085, 9.574], [6.589, 4.735, 13.229], [8.666, 5.274, 10.006], [1.843, 8.073, 8.457], [3.144, 2.26, 6.503], [9.599, 7.336, 11.884], [1.388, 6.0, 6.458], [5.896, 1.95, 10.708], [4.971, 0.527, 5.75], [2.738, 9.024, 12.346], [1.742, 9.541, 5.558], [8.872, 3.722, 10.375], [8.966, 5.626, 8.452], [7.201, 5.616, 10.688], [6.192, 5.739, 11.935], [0.643, 9.047, 7.916], [0.4, 2.81, 6.678], [0.706, 1.258, 10.162], [2.182, 4.626, 6.22], [6.262, 7.304, 12.45], [9.094, 3.685, 13.069], [7.006, 9.18, 5.505], [5.868, 2.868, 6.195], [1.496, 6.551, 7.989], [10.315, 5.756, 6.16], [2.781, 7.868, 13.516], [6.297, 8.24, 9.988], [8.16, 8.385, 6.339], [6.955, 0.769, 11.026], [8.168, 1.518, 11.752], [10.125, 0.452, 6.288], [8.85, 5.644, 6.829], [2.272, 1.748, 10.199], [0.329, 9.528, 6.378], [2.195, 8.149, 9.992], [4.987, 1.571, 8.254], [10.581, 2.147, 11.353], [2.709, 6.328, 12.931], [9.874, 1.693, 7.26], [0.82, 10.24, 10.647], [6.434, 10.022, 11.966], [2.157, 7.042, 5.48], [8.439, 8.41, 11.523], [6.834, 8.506, 11.51], [2.301, 4.314, 11.193], [0.466, 8.107, 11.975], [5.635, 9.435, 7.67], [4.702, 1.822, 6.662], [6.578, 3.609, 8.556], [3.113, 8.473, 7.533], [3.318, 4.982, 12.28], [7.505, 4.574, 18.594], [1.97, 3.516, 8.568], [2.687, 3.3, 9.974], [10.328, 1.296, 8.744], [8.047, 4.34, 6.364], [5.48, 2.674, 9.33], [7.188, 3.207, 7.086], [5.518, 9.542, 6.057], [4.155, 3.465, 22.509], [0.654, 1.994, 23.902], [9.494, 8.734, 18.901], [7.65, 3.464, 22.513], [5.9, 5.952, 24.279], [5.906, 8.393, 24.33], [5.911, 10.409, 20.706], [5.906, 11.201, 24.275], [9.818, 9.196, 16.741], [10.574, 10.609, 18.526], [4.514, 9.893, 18.556], [3.987, 11.09, 20.117], [2.504, 7.317, 20.399], [0.772, 6.377, 20.181], [0.652, 5.992, 22.322], [0.649, 8.716, 22.516], [0.66, 11.244, 22.318], [9.479, 1.878, 20.536], [2.407, 11.199, 24.273], [5.955, 8.738, 18.216], [4.152, 5.993, 22.323], [4.222, 6.378, 20.311], [0.652, 3.467, 22.516], [7.587, 6.037, 20.127], [5.084, 7.234, 17.167], [4.153, 8.714, 22.519], [9.4, 5.952, 24.277], [2.659, 1.26, 18.39], [7.657, 8.712, 22.51], [2.697, 3.435, 19.093], [0.943, 7.926, 16.387], [6.095, 12.253, 14.46], [2.407, 3.14, 24.325], [4.155, 1.994, 23.9], [8.514, 5.222, 14.278], [9.399, 8.396, 24.337], [4.797, 2.657, 19.063], [4.194, 8.23, 14.21], [10.114, 5.153, 18.297], [4.159, 11.238, 22.318], [7.653, 7.246, 23.906], [9.401, 4.582, 22.804], [2.851, 3.89, 16.9], [7.241, 6.522, 15.138], [7.694, 9.782, 18.659], [9.26, 4.717, 20.677], [7.652, 1.996, 23.904], [9.402, 9.832, 22.801], [5.877, 5.028, 20.717], [2.4, 5.948, 24.278], [9.407, 11.205, 24.27], [3.943, 5.237, 18.648], [9.249, 3.328, 19.187], [2.402, 9.83, 22.801], [9.43, 9.875, 20.658], [2.67, 2.162, 20.629], [6.389, 1.6, 17.111], [5.9, 3.145, 24.332], [5.902, 4.584, 22.804], [5.906, 9.83, 22.803], [2.396, 8.391, 24.331], [7.653, 11.242, 22.321], [0.648, 7.244, 23.907], [7.789, 11.093, 20.272], [2.253, 4.808, 20.541], [2.404, 4.582, 22.802], [4.15, 7.244, 23.909], [9.889, 6.439, 15.96], [9.401, 3.145, 24.331], [7.654, 5.99, 22.322], [0.89, 11.603, 20.227], [6.213, 9.494, 16.044], [9.374, 7.258, 20.359], [0.86, 11.576, 16.095], [4.686, 5.451, 11.529], [8.352, 11.13, 15.604], [5.588, 7.506, 15.285], [5.285, 3.791, 14.54], [0.763, 2.911, 19.063], [0.633, 7.606, 18.48], [2.326, 9.343, 16.838], [5.574, 3.966, 16.762], [9.923, 11.087, 16.867], [4.475, 5.567, 15.198], [6.699, 11.211, 15.712], [9.254, 1.99, 17.486], [7.351, 2.304, 19.347], [1.547, 8.03, 14.532], [2.35, 10.119, 20.658], [8.942, 5.721, 17.188], [5.923, 7.456, 19.833], [9.316, 6.641, 13.278], [3.715, 11.498, 15.855], [3.64, 5.368, 16.875], [8.448, 4.374, 16.171], [2.506, 11.026, 16.793], [6.163, 3.087, 18.154], [8.127, 7.067, 18.13], [3.76, 3.757, 13.306]]}, "run_times": ["melt and quench of 2 cells with the learned potential PET-MAD, 64 runs (171 atoms): 2,137 to 6,844 s each on 4 vCPUs (AMD EPYC, Intel Xeon).", "r²SCAN relaxation, 128 runs (171 atoms): 112 to 1,856 s each on 16 vCPUs (AMD EPYC, Intel Xeon).", "HSE06 single point, 4 runs (171 atoms): 634 to 1,281 s each on 16 vCPUs (AMD EPYC, Intel Xeon)."]}